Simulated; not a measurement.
{"formula": "Zr3PTe3", "space_group": "P2_1/m", "property": "electric field gradients and quadrupole couplings", "method": {"name": "r²SCAN+rVV10", "program": "dft", "known_error": "In our tests on 74 crystals, 83 quadrupole couplings of various elements lay typically 10% from the measured ones, and within 25% four times in five, though small ones can be far off."}, "notes": ["The gradients are for atoms at rest. Vzz is the tensor's principal value of largest size. A coupling is the size of eQVzz/h, for the isotope's tabulated quadrupole moment Q (Stone, IAEA, INDC(NDS)-0833, 2021). A site's number counts its element's sites in the structure's order.", "Spin–orbit coupling is left out, which can move the gradients at and beside Te. In our tests it moved some heavy elements' by next to nothing, and Bi's in Bi₂Se₃ by over half."], "caution": "Some of these results are doubtful; see the notes after them.", "values": {"sites": {"Zr1": {"Vzz_1e21_V_per_m2": -1.21, "asymmetry": 0.88, "Vzz_axis": "towards a neighbouring P", "isotope": "91Zr", "quadrupole_coupling_size_MHz": 5.15, "highest_NQR_line_MHz": 1.39}, "Zr2": {"Vzz_1e21_V_per_m2": 3.8, "asymmetry": 0.87, "Vzz_axis": "towards a neighbouring P", "isotope": "91Zr", "quadrupole_coupling_size_MHz": 16.2, "highest_NQR_line_MHz": 4.37}, "Zr3": {"Vzz_1e21_V_per_m2": -4.6, "asymmetry": 0.2, "Vzz_axis": "towards a neighbouring Te", "isotope": "91Zr", "quadrupole_coupling_size_MHz": 19.6, "highest_NQR_line_MHz": 5.83}, "P": {"Vzz_1e21_V_per_m2": -0.24, "asymmetry": 0.74}, "Te1": {"Vzz_1e21_V_per_m2": 12.5, "asymmetry": 0.17}, "Te2": {"Vzz_1e21_V_per_m2": -14.8, "asymmetry": 0.5}, "Te3": {"Vzz_1e21_V_per_m2": -2.99, "asymmetry": 0.49}}}, "structure": {"cell": {"a": 8.064, "b": 3.915, "c": 11.157, "beta": 90.06}, "sites": [["Zr", "2e", 0.0958, 0.25, 0.1135], ["Zr", "2e", 0.1155, 0.25, 0.6505], ["Zr", "2e", 0.6776, 0.25, 0.1213], ["P", "2e", 0.1156, 0.25, 0.8802], ["Te", "2e", 0.1489, 0.25, 0.3776], ["Te", "2e", 0.6173, 0.25, 0.865], ["Te", "2e", 0.6245, 0.25, 0.3756]], "relaxed_in": "r²SCAN+rVV10", "starting_structure": "a calculated one from the Alexandria database"}, "ground_state": {"method": "r²SCAN+rVV10", "program": "dft", "energy_above_hull_meV_per_atom": 9, "magnetic_order": "none"}, "notes_on_the_results": {"notes": ["At Zr1, a coarser mesh of k-points changes the gradient by 14%.", "At P, Te1, Te2 and Te3, a coarser mesh of k-points may change the gradient by up to a quarter, or by 0.04 × 10²¹ V/m² where it is small.", "Where the asymmetry is near 1, Vzz's sign and axis say little."]}, "run_times": {"this_property": ["r²SCAN+rVV10 single point with electric field gradients, 2 runs (14 atoms): 35 s (264 k-points) and 45 s (512 k-points) on 16 vCPUs (Intel Xeon)."]}}